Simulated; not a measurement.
{"formula": "V2CrNi", "space_group": "P4/mmm", "property": "magnetocrystalline anisotropy and orbital moments", "method": {"name": "r²SCAN with spin–orbit coupling, in the projected form, by second variation, summed by tetrahedra", "program": "dft", "known_error": "On 20 ferromagnetic metals in our tests, given their measured structures and orders, it had the measured easy direction for 16 and the anisotropy constant within a factor of two for 10, but another order can reverse its sign. r²SCAN has no unique form for spins that can tilt. On 60 random magnets with small cells, in the DFT code but with smearing, older PAW data and coarser k-meshes, the spin–orbit part in its multicollinear form, which we trust less, differed from the projected form's by a median of 21%, and had the other sign for 6. In the projected form, second variation came within 10% of self-consistent runs for 56 of the 58 of those that had both."}, "notes": ["In the calculated order, spins are opposed in all of the Cr–V pairs at 2.51 Å and in none of the Ni–V pairs at 2.54 Å. The real crystal's pattern can be another.", "The anisotropy is for 0 K, and includes the dipolar energy. We haven't tested the orbital moments against measurements.", "The remaining notes are on the crystal's structure and ground state.", "r²SCAN puts the magnetic metals Cr, Fe and Co too low in energy beside many of their compounds, so one that has been made can seem unstable, most of all where that element is among its competing phases.", "r²SCAN can give a metal moments that are too large, or that the real one lacks, and can choose the wrong order."], "caution": "Some of these results are doubtful; see the notes after them.", "values": {"anisotropy_constant_MJ_per_m3": -0.1, "anisotropy_energy_meV_per_magnetic_atom": -0.0079, "easy_plane_at_right_angles_to": "c", "direction_is_clear_of_the_k_point_error": true, "field_that_turns_it_out_of_the_plane_T": 0.67, "spin_magnetisation_T": 0.38, "orbital_moments_μB": {"spins along c": {"V": -0.009, "Cr": -0.003, "Ni": 0.024}, "spins along a": {"V": -0.009, "Cr": -0.003, "Ni": 0.025}}}, "structure": {"cell": {"a": 2.95, "c": 5.684}, "sites": [["V", "2g", 0, 0, 0.2464], ["Cr", "1c", 0.5, 0.5, 0], ["Ni", "1d", 0.5, 0.5, 0.5]], "relaxed_in": "r²SCAN", "starting_structure": "a calculated one from the Alexandria database"}, "ground_state": {"method": "r²SCAN", "program": "dft", "energy_above_hull_meV_per_atom": 81, "magnetic_order": "ferrimagnetic"}, "notes_on_the_results": {"notes": ["Spin–orbit coupling is added to the collinear state by second variation. In r²SCAN the spin moments within atomic spheres are V 1.11, Cr −1.37, Ni 0.52 μB. The magnetic atoms are taken to be those of V, Cr and Ni.", "The spins lie in the plane at right angles to c. Along c they cost 0.0079 meV per magnetic atom more, so K = −0.102 MJ/m³, to within about 0.010 from the k-points and how they are summed.", "In meV per magnetic atom, the energy along a less that along c is made of −0.0010 from spin–orbit coupling in second variation with smearing, −0.0010 from removing the smearing and −0.0059 from the dipolar fields between the atoms (without a sample's shape). Half the change in each element's spin–orbit energy is V −0.0081, Cr +0.0016, Ni +0.0055. That splits what two elements cause together equally between them, and would add up to the first part if second order were exact. The shares leave out what removing the smearing adds, so they are at best a rough guide to which element causes the anisotropy.", "Orbital moments are means over a site's atoms, projected on orthogonalised (Löwdin) atomic orbitals, in second variation, and positive where parallel to the atom's spin.", "As a magnet it has no easy axis, and so no magnetic hardness.", "The elements' parts nearly cancel, so second variation may be far off a self-consistent result.", "The dipolar part is summed over the spin density of the run without spin–orbit coupling. It leaves out each atom's field on itself, taking an atom to be all the points that lie nearest to it. With touching spheres as the atoms, it would be −0.0058 meV per magnetic atom, in place of −0.0059.", "In its projected form, r²SCAN sees the spin density only along the direction that is being tested, so a tilt of the spins away from that direction has no exchange field.", "The finest k-mesh has 9,464 points. The directions' energies are summed on it by tetrahedra, which have no smearing but converge more slowly with the k-mesh. The density, the spin and orbital moments and the elements' shares have a Gaussian smearing of 0.1 eV. The PAW data and the cutoff, of 528 eV, are the defaults of the DFT code."]}, "run_times": {"this_property": ["r²SCAN single point (4 atoms, 1,183 k-points, spin-polarised): 24 s on 4 vCPUs (Intel Xeon).", "NumPy and SciPy, dipolar sum over the spin density: 2 s on 4 vCPUs (Intel Xeon).", "r²SCAN single point with force-theorem magnetic anisotropy, continued from the converged state (4 atoms, 1,183 k-points, 9,464-point k-mesh for the non-self-consistent bands, spin-polarised): 3.7 min on 4 vCPUs (Intel Xeon).", "Together these used 16 vCPU-minutes."]}}